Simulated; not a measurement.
{"material": "amorphous Si₅₅Al₄₅ oxynitride with 40% N", "family": "silicate glasses and oxynitrides", "design": {"base": "Si", "second": "Al", "second_percent": 45, "third": null, "third_percent": 0, "fourth": null, "fourth_percent": 0, "nitrogen": 40}, "nominal_atomic_percent": {"Al": 18.15, "N": 23.87, "O": 35.8, "Si": 22.18}, "method": "One cell of this glass, which learned potentials quenched from the melt and DFT then relaxed. One cell's values scatter about the glass's. Springs kept the hot anions from pairing. So fast a quench leaves more disorder than a real glass has, and the composition may really crystallise or unmix. VASP then calculated the cells in r²SCAN+rVV10 at one k-point, without spin. A cell counts as relaxed if no force is over 0.15 eV/Å. A learned potential proposes how the ions follow a strain or a field, and directions in which it slides are pinned. That can leave one cell's modulus a fifth too high. The moduli are Voigt's averages, an upper bound. Neighbours are counted within 1.32 times the cation's usual distance to its three nearest anions, and their means are over the cations. The mean bond length averages each kind of bond's median. The formation energy is from the elements' crystals and molecules, whose runs had their own cutoff and k-meshes, with no correction. The electrons' responses are plain r²SCAN's. The spectrum is of independent electrons on a finer mesh, with the empty bands raised by HSE06's shift. Tauc's line is fitted where α is 30,000 to 200,000 per cm, and no gap is given where it ends well below the cells' lowest transitions. The index is at 633 nm, from ε∞ in a finite field, with that spectrum's dispersion.", "check_against_measurements": {"summary": "Against measurements on dense films and bulk glasses of oxides and oxynitrides, this method's mean error, and its root-mean-square error in a change, were: density 1% low and 5% (45 cases); Young's modulus 18% low and 21% (29 cases); index 1% high and 3% (34 cases); dielectric constant κ 3% low and 37% (76 cases); Tauc gap 13% low and 23% (31 cases, and 1 with no value). Over amorphous materials of all sorts, they were 1% high and 2% for 50 bond lengths, and 1% high and 13% for 53 coordination numbers. No formation energy or thermal conductivity was compared.", "properties": {"density": {"bar": "met", "least_change_taken_as_resolved": "12%"}, "Young's modulus": {"bar": "missed, with an error in a change of 21% (23% among films), against a bar of 11% and 64% for predicting no change", "least_change_taken_as_resolved": "26%"}, "refractive index": {"bar": "missed, with an error in a change of 4.1% among films, against a bar of 3.5% and 19% for predicting no change", "least_change_taken_as_resolved": "7%"}, "dielectric constant κ": {"bar": "missed, with an error in a change of 37% (45% among films), against a bar of 15% and 90% for predicting no change", "least_change_taken_as_resolved": "57%"}, "Tauc gap": {"bar": "missed, with an error in a change of 23%, against a bar of 9% and 39% for predicting no change", "least_change_taken_as_resolved": "26%"}, "mean bond length": {"bar": "missed, with an error in a change of 2.7% among films, against a bar of 2% and 22% for predicting no change", "least_change_taken_as_resolved": "4%"}, "mean coordination number": {"bar": "missed, with an error in a change of 13% (15% among films), against a bar of 10% and 69% for predicting no change", "least_change_taken_as_resolved": "17%"}}}, "atoms_in_the_cell": {"Al": 18, "N": 24, "O": 37, "Si": 23}, "density_g_per_cm3": 2.786, "youngs_modulus_gpa": 140.815, "mean_coordination": 4.122, "mean_bond_length_angstrom": 1.75, "formation_energy_ev_per_atom": -2.221, "bulk_modulus_gpa": 94.517, "shear_modulus_gpa": 56.25, "failures": [], "structure_from_the_learned_potential": {"cubic_cell_side_angstrom": 10.731, "positions_angstrom": {"Al": [[1.309, 2.261, 9.086], [0.546, 2.919, 0.752], [4.634, 8.139, 8.186], [3.361, 5.086, 7.695], [1.438, 9.136, 5.807], [8.734, 0.241, 9.76], [3.698, 3.589, 10.373], [10.338, 8.694, 0.031], [2.424, 5.403, 2.215], [8.102, 6.693, 1.379], [9.036, 6.276, 4.216], [1.895, 7.812, 8.602], [4.229, 8.966, 4.695], [2.787, 1.149, 5.138], [5.455, 8.587, 1.452], [6.615, 4.959, 2.631], [5.913, 10.468, 6.715], [3.019, 9.381, 0.124]], "N": [[0.387, 2.9, 7.719], [3.267, 9.272, 8.83], [5.683, 9.132, 3.364], [5.77, 0.99, 2.75], [2.664, 7.734, 4.989], [3.844, 3.499, 8.532], [7.154, 3.272, 1.704], [6.328, 6.775, 2.138], [9.52, 10.507, 0.724], [4.066, 7.893, 0.488], [3.428, 6.645, 8.776], [0.976, 1.425, 1.81], [3.471, 10.547, 4.122], [4.267, 5.234, 6.091], [8.497, 5.324, 2.673], [8.677, 7.614, 7.375], [9.082, 9.093, 9.31], [7.198, 5.323, 7.963], [6.293, 7.75, 8.859], [3.768, 2.601, 5.724], [0.76, 8.479, 7.315], [5.469, 3.899, 3.624], [1.214, 9.627, 0.299], [3.589, 2.129, 2.651]], "O": [[6.061, 2.808, 7.132], [2.268, 10.682, 6.471], [7.892, 7.647, 4.198], [6.596, 0.178, 5.221], [1.365, 2.087, 4.311], [8.312, 5.44, 5.538], [8.146, 10.28, 3.084], [7.008, 9.238, 0.92], [3.344, 5.212, 0.632], [4.0, 10.306, 1.304], [5.104, 7.099, 4.545], [7.965, 6.247, 10.456], [0.087, 4.077, 5.384], [7.05, 10.061, 7.915], [4.533, 0.778, 7.499], [3.226, 5.179, 3.865], [7.359, 1.127, 10.489], [1.491, 3.888, 2.246], [10.715, 6.662, 4.312], [0.312, 7.466, 9.531], [6.938, 3.427, 9.578], [9.377, 0.797, 8.245], [5.076, 2.736, 0.597], [2.458, 1.027, 8.937], [8.501, 3.07, 7.343], [9.958, 5.404, 7.554], [5.433, 5.572, 10.157], [9.556, 2.852, 3.396], [1.756, 6.983, 2.447], [9.245, 8.094, 1.474], [4.822, 9.018, 6.491], [1.932, 3.288, 10.41], [9.917, 1.577, 5.722], [9.736, 3.654, 0.867], [1.721, 5.248, 7.189], [0.749, 9.141, 4.192], [0.154, 1.535, 10.244]], "Si": [[10.5, 2.662, 4.691], [4.106, 0.446, 2.686], [6.413, 7.6, 3.643], [4.482, 2.526, 7.312], [5.369, 2.612, 2.463], [0.409, 0.327, 0.699], [6.761, 6.18, 9.386], [4.289, 4.0, 4.878], [7.667, 8.633, 8.375], [6.763, 2.543, 0.162], [1.179, 7.611, 3.836], [4.064, 6.447, 10.425], [9.714, 2.008, 7.31], [8.835, 3.71, 2.181], [6.646, 10.587, 3.654], [1.943, 2.354, 2.729], [0.382, 4.429, 6.978], [3.069, 10.704, 7.962], [8.417, 9.621, 1.626], [7.164, 3.634, 7.992], [10.105, 8.14, 8.195], [8.504, 5.94, 7.036], [3.689, 6.37, 4.993]]}}, "structure_relaxed_by_dft": {"cubic_cell_side_angstrom": 10.708, "positions_angstrom": {"Al": [[1.296, 2.262, 9.061], [0.547, 2.924, 0.75], [4.629, 8.123, 8.17], [3.35, 5.077, 7.678], [1.412, 9.129, 5.796], [8.742, 0.248, 9.739], [3.687, 3.581, 10.351], [10.319, 8.673, 0.038], [2.415, 5.397, 2.211], [8.074, 6.689, 1.371], [9.009, 6.256, 4.204], [1.887, 7.792, 8.597], [4.226, 8.941, 4.693], [2.782, 1.14, 5.125], [5.414, 8.631, 1.452], [6.597, 4.953, 2.628], [5.891, 10.461, 6.712], [3.015, 9.356, 0.122]], "N": [[0.391, 2.888, 7.675], [3.259, 9.244, 8.817], [5.68, 9.123, 3.366], [5.775, 0.988, 2.751], [2.639, 7.711, 4.985], [3.832, 3.493, 8.512], [7.142, 3.258, 1.698], [6.301, 6.75, 2.134], [9.502, 10.486, 0.732], [4.052, 7.873, 0.502], [3.419, 6.63, 8.764], [0.989, 1.427, 1.796], [3.462, 10.515, 4.11], [4.264, 5.221, 6.079], [8.481, 5.315, 2.657], [8.644, 7.599, 7.36], [9.063, 9.074, 9.298], [7.169, 5.306, 7.934], [6.276, 7.73, 8.852], [3.766, 2.586, 5.708], [0.758, 8.459, 7.304], [5.469, 3.888, 3.617], [1.219, 9.603, 0.301], [3.596, 2.125, 2.646]], "O": [[6.052, 2.771, 7.129], [2.252, 10.664, 6.461], [7.865, 7.622, 4.192], [6.593, 0.19, 5.228], [1.365, 2.079, 4.302], [8.278, 5.41, 5.513], [8.15, 10.258, 3.099], [6.998, 9.215, 0.935], [3.339, 5.196, 0.639], [4.038, 10.266, 1.298], [5.072, 7.108, 4.543], [7.957, 6.229, 10.43], [0.073, 4.072, 5.35], [7.018, 10.051, 7.918], [4.512, 0.771, 7.49], [3.22, 5.167, 3.849], [7.349, 1.115, 10.457], [1.489, 3.882, 2.24], [10.685, 6.642, 4.31], [0.304, 7.442, 9.517], [6.945, 3.423, 9.559], [9.37, 0.771, 8.205], [5.065, 2.729, 0.586], [2.44, 1.022, 8.932], [8.489, 3.057, 7.311], [9.932, 5.399, 7.529], [5.422, 5.549, 10.141], [9.534, 2.836, 3.366], [1.742, 6.976, 2.436], [9.233, 8.073, 1.484], [4.806, 9.005, 6.489], [1.918, 3.297, 10.374], [9.887, 1.555, 5.686], [9.716, 3.662, 0.844], [1.722, 5.242, 7.143], [0.737, 9.131, 4.175], [0.135, 1.533, 10.214]], "Si": [[10.476, 2.648, 4.662], [4.112, 0.446, 2.686], [6.387, 7.58, 3.627], [4.466, 2.517, 7.297], [5.378, 2.609, 2.455], [0.415, 0.326, 0.696], [6.749, 6.159, 9.364], [4.29, 3.988, 4.87], [7.645, 8.622, 8.368], [6.753, 2.533, 0.158], [1.169, 7.595, 3.832], [4.059, 6.433, 10.41], [9.697, 1.991, 7.273], [8.817, 3.71, 2.16], [6.648, 10.57, 3.66], [1.95, 2.35, 2.719], [0.376, 4.424, 6.943], [3.049, 10.675, 7.955], [8.411, 9.602, 1.637], [7.155, 3.618, 7.971], [10.077, 8.115, 8.178], [8.472, 5.929, 7.009], [3.669, 6.353, 4.99]]}}, "run_times": ["melt and quench on the learned potential PET-MAD-S 1.6 (with VASP's single points, to correct its pressure), 6 runs (99 to 104 atoms): 6,398 to 10,932 s each on 4 vCPUs (AMD EPYC).", "r²SCAN+rVV10 relaxation in VASP, 6 runs (99 to 104 atoms): 194 to 538 s each on 16 vCPUs (AMD EPYC, Intel Xeon).", "r²SCAN response to a field in VASP, 4 runs (99 to 104 atoms): 424 to 790 s each on 16 vCPUs (Intel Xeon).", "r²SCAN+rVV10 force constants in VASP, 4 runs (99 to 104 atoms): 339 to 2,121 s each on 16 vCPUs (AMD EPYC, Intel Xeon).", "r²SCAN+rVV10 elastic constants in VASP, 6 runs (99 to 104 atoms): 579 to 1,187 s each on 16 vCPUs (AMD EPYC, Intel Xeon).", "HSE06 levels in VASP, 4 runs (99 to 104 atoms): 89 to 169 s each on 16 vCPUs (AMD EPYC, Intel Xeon).", "r²SCAN optical spectrum in VASP, 4 runs (99 to 104 atoms): 203 to 734 s each on 16 vCPUs (AMD EPYC, Intel Xeon)."]}